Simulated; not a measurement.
{"fragment": "C", "formula": "C", "covered_by": "CN*, 4 in the cell, or 3.9 a nm²", "face": "Ru(0001)", "about": "Part of a network of reactions for the thermal atomic layer deposition of Ru on itself. The slab was cut from the crystal at rev-vdW-DF2's lattice (a = 2.711, c = 4.276 Å), and is 6.4 Å thick, with its lowest 50% of atoms held. In rev-vdW-DF2's tests of this slab with Cl, CO and an adatom, a finer k-mesh than the energies' moved an energy of adsorption by up to 0.01 eV (0.5%), a wider cell (where the site was the same) by 0.01 eV (0.6%), and more held layers by 0.07 eV (3.3%), where the percentages are of those energies' mean size.", "method": "Plane-wave PAW DFT in our DFT code. rev-vdW-DF2 made the structures and vibrations, from starts that learned potentials proposed, and r²SCAN+rVV10, optB88-vdW and RPBE are single points on those structures. optB88-vdW is close kin to rev-vdW-DF2, so their agreement shows little. RPBE has no dispersion, so it binds large fragments too weakly, to the slab and to each other. A star marks what is adsorbed. Energies are electronic, with no zero-point energy unless they say so. PET-MAD ran with D3 dispersion. The slab is Ru64, with its lowest 32 atoms held, in a cell of 1.02 nm² by 22.5 Å, with a dipole correction. Its k-mesh is 2×2 shifted for structures and 3×3 shifted for energies, which are extrapolated from a Gaussian smearing of 0.2 eV. Each energy had a search for lower electronic states. rev-vdW-DF2's also tested for a magnet, and the other methods have spin only where it found one. In a bond or a structure the slab's atoms are marked (s) and the layer's (l), and z is from the slab's highest atom under the layer alone. Atoms count as bonded within 1.22 times the sum of their covalent radii plus 0.1 Å, and hollows of different stacking aren't told apart. Wavenumbers are with the slab held still, so by the reduced mass the stretch of a bond to one of its atoms is too low, by up to about half where that atom is much the lighter. The layer is held still too, so the stretch of a heavy atom's bond to one of its light atoms can be several times too low. The layer's copies are spectators, and whatever the equation names is added to them. Every structure has that same count, which stay whole on the slab but are arranged anew, and its energy is taken against the layer alone, as its own search arranged it, which needn't be the lowest way. What is added can squeeze the spectators into the rest of a small cell, which can cost more than on a wide face at this coverage. Only a metal atom that is added, bare or in a complex, may bond to spectators, and not if one of its ligands is their like. Any other bond to one counts as another species, and so as another step. Whether such a layer would form, or last at a process's temperature, isn't tested here.", "the_layer_alone_in_rev-vdW-DF2": {"copies_by_their_bonds": {"C to 3 Ru; N to 2 Ru": 4}}, "known_errors": ["Against 9 binding energies of H, O and small molecules on Ru, Rh and Ir, derived from measurements, the mean absolute error was 0.33 eV (29% of the mean size) in rev-vdW-DF2, 0.49 (43%) in r²SCAN+rVV10, 0.33 (29%) in optB88-vdW and 0.29 (25%) in RPBE. In rev-vdW-DF2, all of them were too strong. RPBE's error is mostly that of NH₃ and two alkanes, which it binds too weakly or not at all. In rev-vdW-DF2, 7 differences between them of over 0.2 eV (0.61 on average) were 25% off, and 100% had the right sign. So rev-vdW-DF2 missed our pass mark (0.2 eV and 25%, with differences under 50% off and 85% right in sign). Trends between faces are barely tested. No measured case had a halogen, a precursor or a large ligand, or was on Mo or a compound.", "That check is of clean faces. Among spectators only two values were checked, water's binding among O on Ru and CO's barrier to burning among O on Rh (with 0.44 of a layer, against the measured 0.5), and the mean absolute error was 0.18 eV (20% of the mean size) in rev-vdW-DF2, 0.33 (37%) in r²SCAN+rVV10, 0.18 (21%) in optB88-vdW and 0.27 (30%) in RPBE. These are too few for a pass.", "A lower arrangement may exist. A fragment that is no step's reactant has seldom had such a start.", "Of 161 random states and tops on covered faces, a search twice as long from another seed found one lower by over 0.1 eV for 29 (18%), by 1.12 eV at most, and only a higher one for 25. It found one for 1 of the 2 that had none.", "In 14 random cases with no spin in the narrower cells, VASP's r²SCAN+rVV10 gave the saddles' heights over their two ends within 0.008 eV of this program's on average (1.0% of their mean size), and 0.04 eV at worst."], "search": "The learned potential PET-MAD relaxed 56 starts, and then 32 changes to the lowest. Another learned potential relaxed the lowest again. DFT relaxed 4 of the proposed structures.", "reaction": "CH4(g) → C* + 2 H2(g)", "its_energy_eV": {"covered": {"rev-vdW-DF2": 1.59, "r²SCAN+rVV10": 1.67, "optB88-vdW": 1.63, "RPBE": 2.0, "range": "0.41 eV, 24% of their mean size (0.08 eV without RPBE)", "signs": "agree"}, "clean": {"rev-vdW-DF2": 1.1, "r²SCAN+rVV10": 1.13, "optB88-vdW": 1.15, "RPBE": 1.46}}, "rise_from_the_clean_face_eV": {"rev-vdW-DF2": 0.49, "r²SCAN+rVV10": 0.53, "optB88-vdW": 0.47, "RPBE": 0.54, "range": "0.07 eV, 14% of their mean size (0.06 eV without RPBE)", "signs": "agree"}, "in_rev-vdW-DF2": {"bonded": "C to 3 Ru", "bonded_on_the_clean_face": "C to 3 Ru", "bonds_to_the_slab_Å": {"C1–Ru(s)": [1.88, 1.91, 1.97]}, "bader_charge_e": -0.56, "work_function_eV": {"the_layer_alone": 6.03, "with_it": 6.14}, "wavenumbers_cm-1": "472 528 615", "to_the_nearest_spectators_Å": ["C1–C(l) 3.01", "C1–C(l) 4.03", "C1–N(l) 4.44"], "structure_Å": "C1 0.00 0.00 1.03; Ru(s) -1.33 -0.86 0.01; Ru(s) 0.08 1.61 0.00; Ru(s) 1.51 -0.83 0.07; C(l) 2.96 0.30 1.47; C(l) -3.98 0.46 1.47; N(l) 0.89 -4.27 1.87"}, "run_times": ["a search for a fragment's layers with the learned potential PET-MAD (92 atoms): 2,597 s on 16 vCPUs (AMD EPYC).", "anneals by molecular dynamics, and relaxations with a learned potential, and not DFT (72 atoms): 76 s on one shared H100.", "relaxations with a learned potential, and not DFT, 2 runs (72 to 73 atoms): 1 s each on one shared H100.", "rev-vdW-DF2 relaxation of a slab in our DFT code, 8 runs (72 to 73 atoms): 41 to 93 s each on 16 vCPUs (AMD EPYC, Intel Xeon).", "rev-vdW-DF2 single point on a slab in our DFT code, with a search for lower electronic states, 3 runs (72 to 73 atoms): 35 to 348 s each on 16 vCPUs (AMD EPYC, Intel Xeon).", "a search for a fragment's poses with the learned potential PET-MAD (65 atoms): 33 s on 16 vCPUs (AMD EPYC).", "a search for a fragment's poses among spectators with the learned potential PET-MAD (73 atoms): 285 s on 16 vCPUs (Intel Xeon).", "r²SCAN+rVV10 single point on a slab in our DFT code, with a search for lower electronic states, 2 runs (72 to 73 atoms): 113 to 207 s each on 16 vCPUs (AMD EPYC, Intel Xeon).", "optB88-vdW single point on a slab in our DFT code, with a search for lower electronic states, 2 runs (72 to 73 atoms): 60 to 164 s each on 16 vCPUs (AMD EPYC, Intel Xeon).", "RPBE single point on a slab in our DFT code, with a search for lower electronic states, 2 runs (72 to 73 atoms): 32 to 64 s each on 16 vCPUs (AMD EPYC).", "rev-vdW-DF2 force constants of an adsorbate by finite differences in our DFT code (73 atoms): 156 s on 16 vCPUs (AMD EPYC)."]}